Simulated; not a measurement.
{"formula": "CrNi4Pt7", "space_group": "P-1", "property": "magnetic ground state among collinear orders", "method": {"name": "r²SCAN", "program": "dft", "known_error": "On metals of V to Ni other than oxides and halides in our tests, it told rightly whether a magnet has a net moment or is an antiferromagnet in 82 of 96, made strong magnets' net moments 14% too large on average, and gave moments to 13 of 22 that have no magnetic order. Its competing phases and elements may have used any of our builds. Put on one zero, their energies agreed within 0.13 meV per atom in nine of ten, but about one magnetic run in fifty ended in another state."}, "notes": ["The moments are spins alone, and a site's is that within a sphere whose radius is about 0.4 of its atom's shortest bond.", "A label such as Ni1 counts that element's sites, in the structure's order.", "The values with spin–orbit coupling rest on a further run, with no atom moved and the spins started along c. All the others leave it out.", "Moments that are too large can reverse the polarisation's sign, as they do in iron.", "r²SCAN puts the magnetic metals Cr, Fe and Co too low in energy beside many of their compounds, so one that has been made can seem unstable, most of all where that element is among its competing phases.", "In our tests r²SCAN made most magnetic metals' net moments too large, a few by over half. A weak moment can be several times too large, and even a large one may not be real."], "caution": "Some of these results are doubtful; see the notes after them.", "structure": {"cell": {"a": 4.722, "b": 5.37, "c": 7.079, "alpha": 77.77, "beta": 71.35, "gamma": 89.19}, "sites": [["Cr", "1a", 0, 0, 0], ["Ni", "2i", 0.1638, 0.4156, 0.3344], ["Ni", "2i", 0.3446, 0.8319, 0.6628], ["Pt", "1c", 0, 0.5, 0], ["Pt", "2i", 0.1685, 0.9151, 0.343], ["Pt", "2i", 0.3219, 0.3319, 0.6612], ["Pt", "2i", 0.4888, 0.7493, 0.9991]], "relaxed_in": "r²SCAN", "starting_structure": "a calculated one from the Alexandria database"}, "values": {"magnetic_order": "ferrimagnetic", "kind_of_order_is_decided_in_this_method": true, "net_moment_μB_per_formula_unit": 2.01, "magnetisation_T": 0.14, "site_moments_μB": {"Cr": -3.07, "Ni1": 0.89, "Ni2": 0.94, "Pt1": 0.31, "Pt2": 0.3, "Pt3": 0.29, "Pt4": 0.25}, "spin_polarisation_at_fermi_level_percent": -56, "with_spin_orbit": {"sizes_of_spin_moments_μB": {"Cr": 3.05, "Ni": 0.88, "Pt": 0.27}, "net_spin_moment_μB_per_formula_unit": 1.8}, "without_it_on_the_same_k_points": {"sizes_of_spin_moments_μB": {"Cr": 3.07, "Ni": 0.93, "Pt": 0.3}, "net_spin_moment_μB_per_formula_unit": 2.15}, "list_of_orders": [{"order": "parallel spins on Cr with Ni1 and Ni2 opposed", "energy_meV_per_magnetic_atom": -1.1}, {"order": "parallel spins", "energy_meV_per_magnetic_atom": 0}, {"order": "spins opposed in none of the Cr–Cr pairs at 4.71 Å, none at 5.35 Å and half at 7.11 Å", "energy_meV_per_magnetic_atom": 13.3}, {"order": "spins opposed in all of the Cr–Cr pairs at 4.71 Å, none at 5.35 Å and all at 7.11 Å", "energy_meV_per_magnetic_atom": 25}]}, "ground_state": {"method": "r²SCAN", "program": "dft", "energy_above_hull_meV_per_atom": 67}, "notes_on_the_results": {"notes": ["By their coarse meshes of k-points, the list's energies can be several meV off.", "The polarisation is averaged over about 0.1 eV, and is negative since it favours the minority spin.", "Spins are parallel out to 2.69 Å, and opposed in all of the Cr–Ni2 pairs at 2.75 Å and in none of the Ni1–Ni2 pairs at 2.75 Å.", "This is the lowest state found from 11 collinear starts. The list's distances and energies, per Cr or Ni atom, are from rougher runs with fewer k-points, on the structure relaxed from parallel spins. With the two compared states relaxed and with the full k-points, the best other state of short period whose large spins aren't parallel (spins opposed in all of the pairs at 4.71 Å, none at 5.35 Å and all at 7.11 Å) lies 27 meV per Cr or Ni atom higher. An order that turns over less often, as with two layers up and two down, or unevenly, as with one spin in four, lies closer to parallel spins, at +15.5 meV per Cr or Ni atom with the full k-points, but isn't counted as the best other state. The list leaves out further states, from +27 up."]}}